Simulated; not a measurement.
{"property": "binding energies and charge levels of a defect pair", "host": "wurtzite GaN", "formula": "GaN", "space_group": "P6_3mc", "defect": "F on a site of N next to Sc on a site of Ga", "symbol": "F_N–Sc_Ga", "method": "The defects' values and the gaps are calculated by DFT, and not measured. The main ones are the hybrid HSE06's, with r²SCAN's beside them where those were obtained. The program is the DFT code, a plane-wave PAW code, at 420 eV, with one mean-value k-point in each supercell. In every functional the cell is held at r²SCAN's lattice, and the host's sites and the distances between them are r²SCAN's. At each charge r²SCAN relaxed many starts in the small cell (sites, bonds made or broken, spins and random moves), and the best of those in the main cell. HSE06 then relaxed the best few at the charges that might be stable, with further starts where a carrier might settle on one atom. Charged cells have Kumagai and Oba's correction (Phys. Rev. B 89, 195205), by our own code, with the static permittivity. Band edges are the perfect crystal's in the same functional, a hybrid's from a coarse mesh plus r²SCAN's change to a fine one, and they aren't shifted to the measured gap. As a check of the size, r²SCAN's lowest structures were relaxed again in the large cell. There is no spin–orbit coupling, dispersion term or vibrational energy. Each run's spin is collinear and fixed. Open shells with no net spin were tried only on dangling bonds in a covalent crystal, or where some moments had turned over by themselves. Holes on separate anions were mostly tried only with parallel spins, so their net spin is undecided.", "known_error": "Against 60 measured levels of pairs, most of them in Si and none a deep one in an oxide, this method's HSE06 missed by 0.09 eV on average and by at most 0.42, so close levels or spins may be in the wrong order, and 14 of the 60 came out metastable or at or beyond a band's edge. Against 18 measured binding energies HSE06 missed by 0.21 eV on average and by at most 0.74, nearly always binding too strongly. Other functionals' values weren't checked against measurements. Levels in wide-gap oxides and nitrides are probably less sure, since they move with the share of exact exchange. The large cell moved about 95% of r²SCAN's levels and bindings by 0.09 eV or less, though it tends to move a layered host's further. Searching 61 defects again, with three times the random moves, found a lower state in HSE06 for 5 of them, by 0.2 to 0.5 eV, and at 7 of 183 stable charges.", "definitions": "The two parts are nearest neighbours of their kinds of site, and an interstitial lies beside its partner or on an atom beside it. A binding energy is the separate parts' energy less the pair's, so it's positive where they attract. At a fixed charge the parts share it in the cheapest way that their counted states allow, which may leave a hole (h⁺) or an electron (e⁻) to the crystal. At a given Fermi level each has its own stable charge, and electrons come and go at that level. A neutral defect is the lowest of its neutral state and its charged ones with their carriers given to the crystal, at the band's edge or self-trapped. Each charge has the lowest sites, shape and spin that were found for it, so a level may join states on unlike sites. Levels are thermodynamic. Stable charges, structures and unlabelled values are HSE06's. A level at or just beyond an edge is of a localised state, and may lie inside the real gap, above all where HSE06's is too narrow. Another functional's values are for the same charges, from its own valence band, and may lie outside its own gap. They're left out where no such state was obtained in it, or its lowest isn't counted. A state isn't counted if a carrier has over 30% of its weight spread on the far half of the atoms, so shallow, hydrogen-like levels are missing, and such a donor or acceptor shows as charged across the gap. Nor is one in which the host breaks down at an extreme charge, by joining its anions with more holes than the parts bring or by further atoms leaving their sites, though most that have a milder charge's shape do count, as do most pairs with v_O at +2. Such states weren't searched in full. A state's energy is its cell's less the perfect cell's, with its electrons exchanged at the valence band's top and no reservoir for its atoms. Its nearest atoms are in Å from its middle. An atom's moment is the spin in its share of the cell, which can be a neighbour's dangling bond's. A small v is a vacancy.", "notes_with_values_in_HSE06_unless_they_name_another_method": [], "band_gap_eV": {"HSE06": 3.2, "r2SCAN": 2.35}, "binding_energies": {"at_fixed_charge": [{"reaction": "F_N(+2) + Sc_Ga(0) → F_N–Sc_Ga(+2)", "binding_eV": {"HSE06": 0.32, "r2SCAN": 0.33, "r2SCAN_in_the_large_cell": 0.33}}, {"reaction": "F_N(0) + Sc_Ga(0) → F_N–Sc_Ga(0)", "binding_eV": {"HSE06": 0.53, "r2SCAN": 0.55, "r2SCAN_in_the_large_cell": 0.54}}], "by_fermi_level_in_HSE06": [{"fermi_level": "the valence band's top", "reaction": "F_N(+2) + Sc_Ga(0) → F_N–Sc_Ga(+2)", "binding_eV": {"HSE06": 0.32}}, {"fermi_level": "mid-gap", "reaction": "F_N(+2) + Sc_Ga(0) → F_N–Sc_Ga(+2)", "binding_eV": {"HSE06": 0.32}}, {"fermi_level": "the conduction band's bottom", "reaction": "F_N(0) + Sc_Ga(0) → F_N–Sc_Ga(0)", "binding_eV": {"HSE06": 0.53}}], "between_neutral_defects_in_HSE06": {"binding_eV": {"HSE06": 0.53}, "with_their_carriers_in_the_crystal": []}, "further_apart_in_r2SCAN": {"charge": 2, "about": "Some pairings beyond nearest neighbours, on the nearest pair's kinds of site, each relaxed once at its spin, with no search. A negative energy means that it's bound more strongly.", "pairings": [{"sites_apart_Å": 3.23, "energy_above_the_nearest_pair_eV": {"r2SCAN": 0.24}}, {"sites_apart_Å": 3.73, "energy_above_the_nearest_pair_eV": {"r2SCAN": 0.3}}, {"sites_apart_Å": 3.74, "energy_above_the_nearest_pair_eV": {"r2SCAN": 0.3}}, {"sites_apart_Å": 4.54, "energy_above_the_nearest_pair_eV": {"r2SCAN": 0.35}}, {"sites_apart_Å": 4.54, "energy_above_the_nearest_pair_eV": {"r2SCAN": 0.36}}]}}, "stable_charges_in_HSE06": [2, 0], "charge_transition_levels": [{"transition": "(+2/0)", "above_valence_band_eV": {"HSE06": 2.58, "r2SCAN": 1.98, "r2SCAN_in_the_large_cell": 1.98}, "below_conduction_band_in_HSE06_eV": 0.62}], "levels_of_metastable_charges_between": [{"transition": "(+2/+1)", "above_valence_band_eV": {"HSE06": 2.73, "r2SCAN": 2.11}, "below_conduction_band_in_HSE06_eV": 0.47}, {"transition": "(+1/0)", "above_valence_band_eV": {"HSE06": 2.42, "r2SCAN": 1.85}, "below_conduction_band_in_HSE06_eV": 0.77}], "parts_alone": {"F_N": {"stable_charges_in_HSE06": [2, 0], "charge_transition_levels": [{"transition": "(+2/0)", "above_valence_band_eV": {"HSE06": 2.68, "r2SCAN": 2.09, "r2SCAN_in_the_large_cell": 2.09}, "below_conduction_band_in_HSE06_eV": 0.51}], "levels_of_metastable_charges_between": [{"transition": "(+2/+1)", "above_valence_band_eV": {"HSE06": 2.89, "r2SCAN": 2.27, "r2SCAN_in_the_large_cell": 2.28}, "below_conduction_band_in_HSE06_eV": 0.31}, {"transition": "(+1/0)", "above_valence_band_eV": {"HSE06": 2.48, "r2SCAN": 1.91, "r2SCAN_in_the_large_cell": 1.91}, "below_conduction_band_in_HSE06_eV": 0.72}]}, "Sc_Ga": {"stable_charges_in_HSE06": [0], "charge_transition_levels": []}}, "states": [{"method": "HSE06", "charge": 2, "stable_for_fermi_levels_eV": [0.0, 2.58], "net_spin_μB": 0, "structure": "One F lies on a 4-fold site of N, with 1 Sc at 2.08 Å and 3 Ga at 2.21 to 2.34 Å. One Sc lies on a 4-fold site of Ga, with 3 N at 2.02 to 2.04 Å and 1 F at 2.08 Å. Those two atoms are 2.08 Å apart.", "energy_eV": {"HSE06": 1219.083}, "of_which_Kumagai_Oba_correction_eV": 0.721, "nearest_atoms": ["F -0.86 -0.49 -0.30", "Sc 0.86 0.49 0.30", "N 0.86 2.42 -0.31", "N 2.53 -0.47 -0.31", "N 0.85 0.49 2.34", "Ga -0.76 -2.57 0.45", "Ga -2.61 0.63 0.45", "Ga -0.75 -0.44 -2.63"], "next_state_found": {"method": "HSE06", "higher_by_eV": {"HSE06": 0.08}, "net_spin_μB": 0, "structure": "One F lies on a 4-fold site of N, with 1 Sc at 2.10 Å and 3 Ga at 2.25 to 2.26 Å. One Sc lies on a 4-fold site of Ga, with 3 N at 2.02 Å and 1 F at 2.10 Å. Those two atoms are 2.10 Å apart."}}, {"method": "HSE06", "charge": 1, "stable_for_fermi_levels_eV": null, "net_spin_μB": 1, "structure": "One F lies 0.70 Å from a 4-fold site of N, with 2 Ga at 2.01 to 2.04 Å and 1 Sc at 2.07 Å. One Sc lies on a 4-fold site of Ga, with 3 N at 2.03 to 2.07 Å and 1 F at 2.07 Å. Those two atoms are 2.07 Å apart. Its largest moments, in μB, are 0.37 on Ga, 0.13 on Sc and 0.12 on F.", "energy_eV": {"HSE06": 1221.811}, "of_which_Kumagai_Oba_correction_eV": 0.2}, {"method": "HSE06", "charge": 0, "stable_for_fermi_levels_eV": [2.58, 3.2], "net_spin_μB": 0, "structure": "One F lies between the sites, with 2 Ga at 1.92 to 2.15 Å and 1 Sc at 2.04 Å. One Sc lies on a 4-fold site of Ga, with 1 F at 2.04 Å and 3 N at 2.04 to 2.08 Å. A 4-fold site of N is empty, 1.18 Å from the F and 1.87 Å from the Sc. Those two atoms are 2.04 Å apart.", "energy_eV": {"HSE06": 1224.234}, "of_which_Kumagai_Oba_correction_eV": 0, "nearest_atoms": ["F 0.56 0.28 -0.67", "Sc -0.30 -1.02 0.64", "Ga -1.69 1.63 0.73", "Ga -0.23 0.73 -2.36", "Ga 1.31 1.73 0.73", "N -1.92 -2.05 -0.02", "N -0.27 -1.09 2.70", "N 1.38 -2.08 0.02", "N 2.92 0.78 0.06", "N 1.37 1.70 -2.67", "N -0.29 -1.16 -2.65", "Ga 2.91 0.76 -1.91"], "next_state_found": {"method": "HSE06", "higher_by_eV": {"HSE06": 0.18}, "net_spin_μB": 0, "structure": "One Sc lies on a 4-fold site of Ga, with 3 N at 2.04 to 2.07 Å and 1 F at 2.05 Å. One F lies between the sites, with 2 Ga at 2.00 to 2.01 Å, 1 Sc at 2.05 Å and 2 N at 2.45 to 2.46 Å. A 4-fold site of N is empty, 1.94 Å from the Sc and 1.09 Å from the F. Those two atoms are 2.05 Å apart."}}, {"method": "HSE06", "charge": -1, "stable_for_fermi_levels_eV": null, "net_spin_μB": 1, "structure": "One Sc lies on a 4-fold site of Ga, with 1 F at 2.05 Å and 3 N at 2.09 to 2.13 Å. One F lies between the sites, with 2 Ga at 1.87 to 2.28 Å and 1 Sc at 2.05 Å. A 4-fold site of N is empty, 1.78 Å from the Sc and 1.43 Å from the F. Those two atoms are 2.05 Å apart. Its largest moments, in μB, are 0.25 on Sc, 0.20 on Ga and 0.11 on Ga.", "energy_eV": {"HSE06": 1228.072}, "of_which_Kumagai_Oba_correction_eV": 0.12}], "search": {"charges_tried": [-2, -1, 0, 1, 2, 3, 4], "r2SCAN_relaxations_in_the_small_cell": 321, "r2SCAN_relaxations_in_the_main_cell": 35, "HSE06_relaxations": 13}, "host_crystal": {"lattice": "relaxed in r²SCAN", "primitive_cell_Å": ["3.1830 0.0000 0.0000", "-1.5915 2.7566 0.0000", "0.0000 0.0000 5.1833"], "atoms_Å": ["Ga 0.0000 1.8377 0.0001", "Ga 1.5915 0.9189 2.5917", "N 0.0000 1.8377 1.9530", "N 1.5915 0.9189 4.5447"], "static_permittivity_in_r2SCAN_xx_yy_zz": [9.6, 9.6, 10.6], "supercells": {"small": {"atoms": 72, "nearest_image_Å": 9.9}, "main": {"atoms": 156, "nearest_image_Å": 12.6, "matrix": [[3, -1, 1], [-2, -3, 2], [1, -2, -2]], "k_point": [0.23, 0.27, 0.25]}, "large": {"atoms": 312, "nearest_image_Å": 16.4}}}, "run_times": ["search of many r²SCAN relaxations, four at a time, in the small cell, 10 runs (72 atoms): 565 to 1,155 s each on 16 vCPUs (AMD EPYC).", "r²SCAN relaxation, in the main cell, 42 runs: 49 to 361 s each on 8 vCPUs (AMD EPYC, Intel Xeon).", "HSE06 band edges, in the primitive cell (4 atoms): 11 s on 32 vCPUs (AMD EPYC).", "r²SCAN band edges, in the primitive cell, 2 runs (4 atoms): 6 to 9 s each on 32 vCPUs (AMD EPYC).", "HSE06 relaxation, in the main cell, 14 runs: 6 to 14 s each on one H100.", "r²SCAN relaxation, in the large cell: 58 s on 32 vCPUs (AMD EPYC).", "r²SCAN relaxation, in the large cell, 2 runs: 6 to 7 s each on one H100."]}